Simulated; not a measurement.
{"material": "Pm-3m MgAg(100) on P4/mmm NbRu(101)", "family": "joints between two conductors", "design": {"substrate": "NbRu", "film": "MgAg", "fit": 1}, "method": "One abrupt interface between two stoichiometric slabs in vacuum, at 0 K, with the film strained to the substrate. Indices are on the axes of each space group's standard setting. Each crystal was relaxed beforehand in r²SCAN+rVV10 in VASP. The learned potential PET-MAD ranked its faces and endings, and with D3 chose the arrangement, and but for magnetic metals and some other magnets set the film's thinning and inner displacements and each slab's far face, which DFT holds as they are. r²SCAN+rVV10 in our DFT code (PAW, 480 eV, dipole correction) relaxed up to 6 Å on each side of the interface, and the same atoms of each slab alone, for up to three pairs of endings. The values are those of the pair with the highest work of separation less the cost of its two cuts, which is the potential's less what the bare slabs gain in DFT.", "check_against_measurements": {"summary": "The works were compared with published values for 30 pairs. The 6 pairs of solid elements, whose values rest on estimated surface energies, were 0.27 J/m² off (root mean square), but the 24 of a metal on a carbide, nitride or boride, mostly measured as liquid drops and then raised by 28% (the median by which the solid metals' calculated surface energies exceed their liquids' measured surface tensions), were 1.3 J/m² too high on average, and their differences hardly beat predicting none (1.15 against 1.26 J/m²). The work functions of 41 faces, nearly all of elements, were 0.31 eV off, and 0.11 eV too low on average. Works between other compounds, and the distance, are unchecked. About a fifth of the library was added after this comparison: most of its magnets, ordered alloys and semimetals, every crystal of over 24 atoms, and those with Pr, Nd or a noble gas.", "properties": {"work of separation": {"bar": "missed, with an error in a change of 1.18 J/m², against a bar of 0.45 and 1.44 for predicting no change", "least_change_taken_as_resolved": "1.45 J/m²"}, "contact potential": {"bar": "missed, with an error in a change of 0.41 eV, against a bar of 0.30 and 0.82 for predicting no change", "least_change_taken_as_resolved": "0.45 eV"}}}, "warnings": ["Nothing tests how far the two crystals would react in time, or whether this interface could be grown. Other faces, endings or oxygen contents can give very different values."], "substrate": {"formula": "NbRu", "space_group": "P4/mmm", "lattice_lengths_A": [3.039, 3.039, 3.399], "face": "(101)", "cells_in_the_ending": 1, "outer_planes_before_relaxing": "NbRu, NbRu at 2.3 Å", "on_the_relaxed_bare_face": "each element's outermost atom lies at a depth of 0.0 Å for Nb and 0.2 Å for Ru", "bare_work_function_eV": 4.45}, "film": {"formula": "MgAg", "space_group": "Pm-3m", "lattice_lengths_A": [3.286, 3.286, 3.286], "face": "(100)", "cells_in_the_ending": 1, "outer_planes_before_relaxing": "Ag, Mg at 1.6 Å", "on_the_relaxed_bare_face": "each element's outermost atom lies at a depth of 0.0 Å for Ag and 1.6 Å for Mg", "note": "The lattice lengths are the unstrained crystal's, and the bare levels the strained film's.", "bare_work_function_eV": 4.12}, "fit": "4 cells of MgAg(100) on 3 of NbRu(101), with [011] along [10-1], in 41.6 Å² and 68 atoms; the film is strained by −1.9% and −1.9% in the plane and +3.1% along its normal", "values": {"work_of_separation_J_per_m2": 2.64, "shortest_distance_across_A": 2.72, "contact_potential_eV": -0.33}, "standard_errors": {"work_of_separation_J_per_m2": 0.15, "contact_potential_eV": 0.37, "shortest_distance_across_A": 0.04}, "definitions": {"work_of_separation_J_per_m2": "The energy to part the interface into two relaxed slabs, with the film still strained.", "shortest_distance_across_A": "The shortest distance between an atom of the substrate and one of the film.", "contact_potential_eV": "The film's work function less the substrate's, on the bare faces that join.", "standard_errors": "Rough allowances for tied endings, a field in a slab, charge in r²SCAN's bands or a semimetal's gap on the k-mesh. They aren't statistical, and leave out the method's own error."}, "search": ["the learned potential PET-MAD, with D3's dispersion, relaxed 32 placings of 2 pairs of endings, and has a work of separation of 2.95 J/m² for this one", "NbRu ends, before relaxing and in one cell of its face, in NbRu, NbRu at 2.3 Å", "MgAg ends, before relaxing and in one cell of its face, in Ag, Mg at 1.6 Å"], "other_endings": ["in the same DFT with MgAg ending in Mg, Ag at 1.6 Å, which ranks 0.29 J/m² behind: contact potential −1.07 eV and work of separation 2.34 J/m², with a bare work function of 3.37 eV for MgAg and Mg–Ru nearest across (its joined cell's furthest atom, of Ru, moved 0.38 Å)", "another pair of endings ties with the first, in this ranking or in the potential's alone, so its values could have come first"], "bonding": "shortest distance across 2.72 Å (Ag–Nb, the film's atom first); contacts within 1.17 times their covalent radii and 0.7 Å of both atoms' shortest: Ag–Nb 14.4 per nm² at 2.72–3.09 Å, Ag–Ru 14.4 per nm² at 2.80–3.23 Å", "structure": {"cell_A": [[0.0, 4.559, 0.0], [-9.116, 0.0, 0.0], [0.0, 0.0, 38.4]], "symbols": "Nb Ru Nb Ru Nb Ru Nb Ru Nb Ru Nb Ru Nb Ru Nb Ru Nb Ru Nb Ru Nb Ru Nb Ru Nb Ru Nb Ru Nb Ru Nb Ru Nb Ru Nb Ru Mg Ag Mg Ag Mg Ag Mg Ag Mg Ag Mg Ag Mg Ag Mg Ag Mg Ag Mg Ag Mg Ag Mg Ag Mg Ag Mg Ag Mg Ag Mg Ag", "substrate_atoms": 36, "positions_from_the_learned_potential_A": [[-6.08, 3.11, 6.63], [-4.55, 0.83, 6.86], [-6.08, 0.82, 8.93], [-4.56, 3.11, 8.85], [-6.08, 3.04, 11.18], [-4.56, 0.76, 11.18], [-6.08, 0.21, 13.35], [-4.56, 2.48, 13.56], [-6.08, 2.46, 15.73], [-4.56, 0.22, 15.71], [-6.08, 0.19, 18.02], [-4.55, 2.63, 17.8], [-3.04, 3.11, 6.63], [-1.51, 0.83, 6.86], [-3.04, 0.82, 8.93], [-1.52, 3.11, 8.85], [-3.04, 3.04, 11.18], [-1.52, 0.76, 11.18], [-3.04, 0.23, 13.35], [-1.52, 2.47, 13.57], [-3.05, 2.5, 15.72], [-1.53, 0.18, 15.72], [-3.04, 0.34, 18.07], [-1.52, 2.46, 17.77], [-9.12, 3.11, 6.63], [-7.59, 0.83, 6.86], [-9.11, 0.82, 8.93], [-7.6, 3.11, 8.85], [0.0, 3.04, 11.18], [-7.6, 0.76, 11.18], [-0.0, 0.2, 13.35], [-7.6, 2.45, 13.57], [-9.11, 2.41, 15.72], [-7.61, 0.13, 15.72], [-0.0, 0.02, 18.07], [-7.6, 2.29, 17.79], [-4.92, 3.6, 31.77], [-4.92, 1.32, 30.17], [-4.92, 3.6, 28.46], [-4.92, 1.32, 26.81], [-4.92, 3.6, 25.11], [-4.92, 1.35, 23.43], [-4.93, 3.64, 21.77], [-4.87, 1.38, 20.26], [-0.36, 3.6, 31.77], [-0.36, 1.32, 30.17], [-0.36, 3.6, 28.46], [-0.36, 1.32, 26.81], [-0.36, 3.6, 25.11], [-0.35, 1.41, 23.43], [-0.37, 3.76, 21.81], [-0.35, 1.6, 20.25], [-7.2, 1.32, 31.77], [-7.2, 3.6, 30.17], [-7.19, 1.32, 28.46], [-7.19, 3.6, 26.81], [-7.19, 1.32, 25.11], [-7.2, 3.57, 23.43], [-7.18, 1.27, 21.78], [-7.24, 3.53, 20.26], [-2.64, 1.32, 31.77], [-2.64, 3.6, 30.17], [-2.64, 1.32, 28.46], [-2.64, 3.6, 26.81], [-2.64, 1.32, 25.11], [-2.65, 3.51, 23.44], [-2.63, 1.16, 21.81], [-2.64, 3.33, 20.25]], "relaxed_positions_A": [[-6.08, 3.11, 6.63], [-4.55, 0.83, 6.86], [-6.08, 0.82, 8.93], [-4.56, 3.11, 8.85], [-6.08, 3.04, 11.18], [-4.56, 0.76, 11.18], [-6.08, 0.18, 13.31], [-4.56, 2.45, 13.57], [-6.08, 2.42, 15.68], [-4.55, 0.18, 15.7], [-6.07, 0.15, 17.98], [-4.54, 2.62, 17.76], [-3.04, 3.11, 6.63], [-1.51, 0.83, 6.86], [-3.04, 0.82, 8.93], [-1.52, 3.11, 8.85], [-3.04, 3.04, 11.18], [-1.52, 0.76, 11.18], [-3.04, 0.2, 13.32], [-1.52, 2.44, 13.57], [-3.04, 2.45, 15.67], [-1.52, 0.14, 15.71], [-3.04, 0.28, 18.02], [-1.52, 2.44, 17.75], [-9.12, 3.11, 6.63], [-7.59, 0.83, 6.86], [-9.11, 0.82, 8.93], [-7.6, 3.11, 8.85], [0.0, 3.04, 11.18], [-7.6, 0.76, 11.18], [0.0, 0.17, 13.31], [-7.59, 2.43, 13.57], [-9.11, 2.38, 15.67], [-7.6, 0.1, 15.72], [-0.01, 0.01, 18.02], [-7.61, 2.27, 17.77], [-4.92, 3.6, 31.82], [-4.92, 1.32, 30.22], [-4.92, 3.6, 28.51], [-4.92, 1.32, 26.86], [-4.92, 3.6, 25.16], [-4.92, 1.33, 23.5], [-4.93, 3.63, 21.82], [-4.88, 1.37, 20.24], [-0.36, 3.6, 31.82], [-0.36, 1.32, 30.22], [-0.36, 3.6, 28.51], [-0.36, 1.32, 26.86], [-0.36, 3.6, 25.16], [-0.35, 1.38, 23.5], [-0.37, 3.73, 21.87], [-0.36, 1.56, 20.24], [-7.2, 1.32, 31.82], [-7.2, 3.6, 30.22], [-7.2, 1.32, 28.51], [-7.2, 3.6, 26.86], [-7.2, 1.32, 25.16], [-7.2, 3.58, 23.5], [-7.19, 1.28, 21.83], [-7.25, 3.54, 20.26], [-2.64, 1.32, 31.82], [-2.64, 3.6, 30.22], [-2.64, 1.32, 28.51], [-2.64, 3.6, 26.86], [-2.64, 1.32, 25.16], [-2.65, 3.53, 23.5], [-2.63, 1.18, 21.87], [-2.63, 3.34, 20.26]], "largest_force_eV_per_A": 0.058}, "run_times": ["structure search with the learned potential PET-MAD and D3 (68 atoms): 99 s on 16 vCPUs (AMD EPYC).", "r²SCAN+rVV10 relaxation of a slab in our DFT code, 5 runs (32 to 68 atoms): 26 to 98 s each on 16 vCPUs (AMD EPYC).", "r²SCAN+rVV10 single point of a slab in our DFT code, 5 runs (32 to 68 atoms): 34 to 136 s each on 16 vCPUs (AMD EPYC)."]}